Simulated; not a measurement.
{"formula": "K3Tm2BiSe6", "space_group": "C2/m", "property": "band gap", "method": {"name": "HSE06, without phonons or spin–orbit coupling, but for the values that name the coupling", "program": "Our DFT code (and our DFT code for the ground state's spin–orbit coupling)", "known_error": "In our tests on 56 compounds of Tl, Pb or Bi, HSE06 without spin–orbit coupling missed the measured gap by 0.5 eV on average, and was usually too wide."}, "notes": ["HSE06's band edges were sought on its k-mesh, at points where the ground state's bands lie at or near their edges, and where its own levels pointed to a narrower gap. So a place that symmetry doesn't fix is usually taken from those bands, and is only rough.", "Real 4f levels can lie within the gap, and absorb light below it.", "In our tests on 16 gaps under 4 eV, HSE06 with the coupling was 0.2 eV narrower than measured on average, and it can be 1 eV narrower in an ionic crystal.", "Coordinates of k are in the reciprocal axes of the conventional cell.", "The remaining notes are on the crystal's structure and ground state.", "Tm is calculated as trivalent, with its 4f electrons held in the core, so their moment and levels are left out. Its PAW file is pslibrary's, regenerated with an added f projector that was set by agreement with VASP.", "Tm's empty 4f level may really lie below the conduction band, and narrow the gap."], "values": {"band_gap_eV": 3.35, "gap_type": "indirect", "valence_top_at": "near k = (0.21, 0, −0.09)", "conduction_bottom_at": "zone-boundary point k = (0, 1, 0)", "least_direct_gap_eV": 3.56, "least_direct_gap_at": "near k = (0.16, 0, −0.15)", "band_gap_with_spin_orbit_eV": 2.75, "least_direct_gap_with_spin_orbit_eV": 2.75}, "structure": {"cell": {"a": 7.224, "b": 12.511, "c": 7.921, "beta": 107.7}, "sites": [["K", "2a", 0, 0, 0], ["K", "4g", 0, 0.3369, 0], ["Tm", "4h", 0, 0.1671, 0.5], ["Bi", "2d", 0, 0.5, 0.5], ["Se", "4i", 0.2247, 0, 0.7069], ["Se", "8j", 0.2415, 0.328, 0.7082]], "relaxed_in": "r²SCAN+rVV10", "starting_structure": "a calculated one from the Alexandria database"}, "ground_state": {"method": "r²SCAN+rVV10", "program": "Our DFT code, and our DFT code for spin–orbit coupling", "energy_above_hull_meV_per_atom": 1, "band_gap_eV": 2.91, "band_gap_with_spin_orbit_eV": 2.32, "magnetic_order_without_4f_moments": "none"}, "notes_on_the_results": {"notes": ["The gap with spin–orbit coupling is HSE06's, less the 0.60 eV that the coupling takes from the gap in r²SCAN+rVV10 on this structure. That is only an estimate. The least direct gap with it is estimated in the same way. HSE06 itself wasn't run with the coupling, which the build that ran it can't add with 4f electrons in the core.", "The remaining notes are on the crystal's structure and ground state.", "The earlier builds can't add it with PAW files that hold 4f electrons in the core. The two runs' gaps are 2.30 eV with the coupling and 2.90 eV without it, and the gap that is given adds that change to the ground state's own."]}, "run_times": {"this_property": ["Our DFT code, HSE06 single point with band energies (12 atoms, 30 k-points, bands at 7 k-points): 4.5 min on 16 vCPUs (Intel Xeon)."]}}